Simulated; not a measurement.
{"formula": "KAgHfTe2Se", "space_group": "P2_1/m", "property": "point defect", "of": {"defect": "N on Se's site"}, "method": {"name": "r²SCAN+rVV10 supercell at one k-point, searched from several starting structures in PBEsol, corrected for its size, and set against HSE06's band edges", "program": "VASP 6.6.1, with our DFT code for the band edges and the permittivity, and pydefect 0.10.1 for the correction", "known_error": "Twenty-four acceptors' levels were 0.26 eV from measured ones on average, and mostly too deep; formation energies were 0.5 eV off for Schottky and Frenkel pairs, nearly all in halides, and a like calculation of neutral oxygen vacancies was 0.8 eV off."}, "notes": ["N₂ is taken as no richer than at 1000 K and 1 bar, and all else is at 0 K.", "Only the nearest neighbours are listed, so longer bonds may be left out.", "The remaining notes are on the crystal's structure and ground state.", "r²SCAN+rVV10 puts Cu's and Ag's filled d levels too high, so such a compound's gap is typically 0.6 to 1.1 eV too narrow, and can close."], "caution": "Some of these results are doubtful; see the notes after them.", "values": {"host_band_gap_eV": 0.62, "stable_charges": [0, -1], "transition_levels": [{"charges": "0/-1", "above_valence_band_eV": 0.03, "below_conduction_band_eV": 0.59, "kind": "shallow acceptor"}], "formation_energy_with_fermi_level_at_valence_band_top_eV": {"0": 0.87, "-1": 0.89}, "formation_energy_with_fermi_level_in_mid_gap_eV": 0.58, "growth_for_these_energies": {"favours_the_defect": "most", "chemical_potentials_from_elements_at_0_K_eV": {"N": -1.43, "Se": -0.97}, "in_equilibrium_with": ["solid KAgTe (structure by analogy)", "solid KAgHfTe₃ from OQMD", "solid K₂Te₃ from the Materials Project", "solid KAg₃Te₂ from the Materials Project", "solid Hf₂N₂Se (structure by analogy)"]}}, "structure": {"cell": {"a": 8.557, "b": 4.096, "c": 10.297, "beta": 109.94}, "sites": [["K", "2e", 0.2404, 0.25, 0.2254], ["Ag", "2e", 0.4261, 0.25, 0.8989], ["Hf", "2e", 0.8219, 0.25, 0.3454], ["Te", "2e", 0.4067, 0.25, 0.6268], ["Te", "2e", 0.7803, 0.25, 0.0597], ["Se", "2e", 0.9594, 0.25, 0.627]], "relaxed_in": "r²SCAN+rVV10", "starting_structure": "a calculated one from the Open Quantum Materials Database"}, "ground_state": {"method": "r²SCAN+rVV10", "program": "our DFT code", "energy_above_hull_meV_per_atom": 0, "magnetic_order": "none"}, "notes_on_the_results": {"notes": ["Charges from +1 to −1 were calculated, in a supercell of 48 atoms whose images lie 10.9 Å apart. There, at one mean-value k-point, away from Γ, VASP relaxed ten defect structures with PBEsol, and then, with r²SCAN+rVV10, the best at each charge that the defect held. A relaxation stops, often at its first step in the second functional, once it is predicted to gain under 4 meV more in the first or 8 meV in the second, and that gain is counted. One that runs out of steps may have up to 50 meV left. The size correction (after Kumagai and Oba) uses a static permittivity of 9 to 25 by axis, from our DFT code's perturbation theory with r²SCAN. That functional gives this crystal a direct gap of only 0.35 eV, so the permittivity is a rough one, from a coarse k-mesh that avoids the points of high symmetry.", "Aligned by the mean electrostatic potential, HSE06's valence-band top lies 0.20 eV below r²SCAN+rVV10's, and its conduction-band bottom 0.16 eV above r²SCAN+rVV10's, whose gap is 0.27 eV with the supercell's settings. These values leave out spin–orbit coupling, which narrows the ground state's gap by 0.04 eV. Unless it is said below, a deep level stays put while those edges move, so its depth changes by that edge's shift.", "The level (0/−1) is shallow: no deeper state of its hole was found by a search that began in PBEsol, and a hydrogen-like model with a calculated band mass of 0.44 free-electron masses binds it by roughly 0.028 eV.", "At a charge of −1, it has 3 Hf at 2.07 Å, where Se had 3 Hf at 2.73 Å and 2 K at 3.35 Å (of which 2 K are now 3.96 Å away), and lies 0.7 Å off the site.", "With the Fermi level at the valence-band top, the formation energy is 3.33 eV at a charge of +1. By these runs that charge is never stable, and in a larger cell the defect may not keep it."]}, "run_times": {"this_property": ["Our DFT code, r²SCAN single point, 2 runs (12 atoms): 18 s (32 k-points) and 43 s (120 k-points) on 4 vCPUs (Intel Xeon).", "Our DFT code, r²SCAN single point with band energies, 2 runs (12 atoms, 72 k-points): 15 s (bands at 120 k-points) and 21 s (bands at 37 k-points) on 16 vCPUs.", "Our DFT code, r²SCAN single point with band energies (12 atoms, 70 k-points, bands at 4 k-points): 27 s on 4 vCPUs (Intel Xeon).", "Our DFT code, HSE06 single point with band energies, 2 runs (12 atoms, 48 k-points): 6.0 min (bands at 3 k-points) and 6.5 min (bands at 5 k-points) on 16 vCPUs (Intel Xeon).", "Our DFT code, HSE06 single point (12 atoms, 48 k-points): 2.9 min on 16 vCPUs (Intel Xeon).", "Our DFT code, r²SCAN DFPT permittivity and Born charges with their ground state (12 atoms, 30 k-points): 5.8 min on 16 vCPUs (Intel Xeon).", "Our DFT code, r²SCAN DFPT Γ-point phonons with their ground state (12 atoms, 30 k-points): 23 min on 16 vCPUs (Intel Xeon).", "pydefect, finite-size charge corrections, 9 runs: 2 to 3 s each on 4 vCPUs, summing to 21 s.", "Its runs, timed or not, include those on the perfect crystal, and any on an element, but not those behind its hull of competing phases."]}}